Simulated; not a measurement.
{"material": "amorphous SiO₂/largely crystalline HfO₂ with an oxide layer of 50% Ag and 50% V", "family": "dipole layers between amorphous silica and largely crystalline hafnia", "design": {"dopant": "Ag", "codopant": "V", "share": 50}, "added_cations_1e14_per_cm2": {"Ag": 3.63, "V": 3.63}, "method": "Learned potentials made this structure. NEP89 quenched the two films, and PET-MAD relaxed them, and then, with every mass set to 25 u, melted the middle of the stack at 5000 K, held it at 3200 K for 4.5 ps, cooled it to 1400 K in 9 ps and then to 100 K, and relaxed it. r²SCAN at 500 eV (PAW, Γ point, dipole correction) then relaxed it for up to 12 steps, towards 0.12 eV/Å. Atoms tagged 0 stayed where the potentials put them, and those tagged 2 moved as one body. The undoped stacks' and crystalline oxides' values were calculated beforehand in the DFT code, with the same PAW files. A threshold shift is the vacuum step of a blank, which is the same stack with a layer of HfO₂, less this stack's.", "check_against_measurements": "This method missed its check: for six elements, differences between mean shifts were 0.32 V off, where 0.25 was allowed and predicting no change gives 0.44. That supports a large change's direction, and not its size. The other quantities are unchecked. No measured shift was compared for Ag. No measured shift was compared for V.", "limits": "There is no silicon channel, gate metal or fixed charge, and the layer was put at the interface by hand. The potentials have no explicit long-range electrostatics. PET-MAD's energies favour large dipoles more than r²SCAN's do, so it probably exaggerates differences between layers. The slab's free faces can set its gap. The melt's height is fixed by an assumed volume for each oxide, which the added thickness mostly repeats.", "note": "This is one small glass. Its step scatters from glass to glass by 0.6 to 1.2 V, depending on the layer, so only the mean of many is a prediction. A state's shares are as the DFT code divides it among the atoms, and another division would give other shares.", "zero_of_the_shifts": "The blank only adds HfO₂ to HfO₂, which should shift nothing, yet its vacuum step lies 0.26 ± 0.05 V from that of the stack with no layer, for an unknown cause. So the zero of these shifts is unsure by about that much, and those from the blank were mostly more negative than the measured ones.", "threshold_shift_of_all_cells_V": {"mean": -0.588, "standard_error": 0.077, "cells": 123, "mean_from_the_stack_with_no_layer": -0.32}, "r2SCAN": {"vacuum_step_hafnia_less_silica_eV": -0.352, "slab_gap_eV": 2.078, "highest_filled_state_shares": {"Si": 0.0, "O": 0.95, "Hf": 0.05, "V": 0.0, "Ag": 0.0}, "lowest_empty_state_shares": {"Si": 0.02, "O": 0.28, "Hf": 0.01, "V": 0.42, "Ag": 0.27}, "threshold_shift_V": -0.808, "largest_force_left_eV_per_angstrom": 0.158, "dopants": {"Ag": {"effective_coordination_number": 3.15, "oxygen_bond_angstrom": 2.315, "share_of_its_oxygens_on_Si": 0.29, "share_of_its_oxygens_on_Hf": 0.5}, "V": {"effective_coordination_number": 3.68, "oxygen_bond_angstrom": 1.722, "share_of_its_oxygens_on_Si": 0.31, "share_of_its_oxygens_on_Hf": 0.44}}, "Si_O_Si_bridges": 45, "oxygens_on_one_Si": 6, "O_O_bonds": 0}, "structure_from_the_learned_potentials": {"cell_angstrom": [10.5, 10.5, 30.0], "elements": "Si Si O O Si O Si O Si Si O O O O O O Si O O Si O O Si O O O O O Si O O O O Si O O Si Si O O Si O Si Si O O Si Si O O O O O O Si O O O O O O O Si O O Si O Si Si O O Si O O O O O O Hf O Hf O O O Hf O O O O O O O Hf O O Hf O O O Hf O Hf Hf Hf Hf O Hf O Hf Hf O Hf O O O O O Hf O O Hf Hf O O Hf Hf O O O O O O O O O Hf Hf O O O Hf O Hf Hf V Ag Ag O O O O O O O O O O Ag O O V Ag V V", "tags": "01010000111000011101111001001111111001100001110001010110001110011110111022211112211121111122122211112122122121122121211221212111121112221121111211111111111111111111", "positions_angstrom": [[4.026, 0.804, 6.401], [8.916, 4.503, 10.689], [7.85, 9.579, 5.555], [8.145, 5.851, 10.201], [6.425, 9.243, 6.313], [7.815, 1.216, 8.769], [9.622, 6.257, 6.23], [5.628, 2.714, 9.048], [5.198, 7.46, 11.399], [2.653, 2.608, 11.096], [1.724, 5.548, 11.968], [0.784, 2.546, 5.71], [5.471, 4.987, 5.761], [0.204, 5.222, 5.53], [9.85, 6.064, 7.849], [6.145, 7.527, 10.068], [6.943, 2.133, 9.804], [1.903, 9.88, 9.772], [6.724, 6.075, 7.822], [6.74, 6.166, 9.44], [10.227, 4.326, 9.776], [3.624, 3.804, 10.554], [0.727, 4.397, 12.506], [9.876, 7.841, 5.883], [8.093, 5.905, 5.721], [5.412, 8.9, 12.116], [2.8, 4.302, 5.649], [1.184, 4.244, 7.723], [6.577, 9.302, 13.203], [6.306, 1.435, 11.122], [1.59, 6.216, 9.432], [2.298, 1.857, 9.715], [6.986, 2.972, 13.272], [4.696, 3.991, 9.334], [5.67, 5.081, 9.974], [3.598, 0.368, 7.934], [8.024, 10.09, 8.678], [2.119, 6.677, 10.903], [5.688, 6.358, 12.514], [4.524, 2.376, 6.245], [1.084, 0.961, 6.013], [5.212, 10.276, 5.929], [9.383, 9.387, 6.125], [8.902, 10.081, 11.64], [9.624, 4.553, 12.167], [3.477, 1.876, 12.314], [1.238, 4.073, 6.111], [2.177, 0.593, 8.723], [4.113, 4.438, 7.902], [3.562, 1.039, 17.391], [6.049, 7.687, 5.914], [3.688, 7.071, 10.937], [2.629, 0.649, 5.532], [8.355, 9.63, 10.174], [7.07, 1.556, 12.586], [6.734, 9.429, 7.915], [9.28, 9.691, 7.73], [1.032, 0.646, 7.601], [7.92, 3.293, 10.366], [1.267, 3.057, 11.772], [1.281, 7.951, 11.375], [10.432, 10.447, 5.432], [4.257, 4.004, 6.344], [8.578, 1.087, 12.145], [6.422, 8.298, 14.46], [1.452, 9.534, 11.298], [10.499, 10.096, 11.658], [0.467, 5.274, 8.743], [2.937, 0.753, 13.418], [8.102, 9.073, 12.629], [2.492, 10.033, 12.436], [6.55, 6.152, 6.228], [5.256, 9.788, 23.756], [7.721, 8.369, 22.414], [2.706, 9.912, 23.87], [6.148, 10.289, 16.546], [8.682, 4.786, 18.33], [10.455, 1.164, 21.83], [2.218, 3.085, 18.389], [10.229, 9.939, 23.913], [9.557, 1.365, 23.56], [3.42, 8.276, 18.001], [10.461, 8.252, 21.832], [3.721, 2.927, 19.799], [9.324, 4.702, 23.427], [6.275, 8.204, 18.312], [5.423, 2.34, 15.803], [9.034, 6.601, 20.036], [6.41, 6.484, 20.28], [0.01, 4.798, 21.817], [2.817, 6.569, 23.797], [7.745, 4.517, 22.243], [4.981, 1.374, 19.881], [0.321, 3.028, 23.706], [8.19, 6.395, 23.888], [6.477, 9.973, 22.187], [3.792, 10.186, 19.67], [1.091, 3.015, 20.133], [5.126, 4.98, 21.807], [2.292, 6.528, 18.324], [5.285, 1.313, 21.951], [4.791, 8.326, 19.6], [3.96, 8.251, 23.308], [1.65, 3.024, 22.181], [7.397, 10.096, 18.317], [2.473, 8.278, 21.894], [1.362, 9.975, 22.263], [6.249, 4.832, 18.257], [4.012, 1.065, 23.56], [10.117, 1.226, 19.665], [0.951, 8.226, 18.151], [9.382, 8.044, 23.465], [0.13, 6.454, 23.769], [5.129, 8.381, 21.652], [2.551, 4.816, 21.953], [8.658, 1.313, 18.178], [5.538, 1.755, 24.568], [4.901, 4.768, 19.754], [6.206, 5.553, 15.275], [8.408, 2.974, 24.269], [6.686, 6.343, 22.37], [10.147, 4.777, 19.751], [7.796, 0.885, 22.839], [1.095, 6.49, 20.058], [4.08, 4.952, 23.462], [7.538, 6.528, 18.627], [8.995, 9.995, 19.861], [1.081, 9.993, 20.07], [3.808, 6.551, 19.791], [3.236, 3.029, 23.631], [1.799, 6.116, 16.239], [6.201, 1.476, 18.344], [3.47, 4.75, 18.091], [5.309, 6.781, 23.744], [2.49, 1.16, 22.039], [1.444, 6.479, 22.199], [7.531, 3.072, 18.723], [6.351, 10.122, 20.121], [5.768, 4.308, 24.248], [1.046, 1.32, 18.168], [2.24, 9.952, 18.247], [6.262, 3.123, 20.256], [10.129, 8.307, 19.653], [6.598, 2.822, 23.329], [6.701, 6.568, 14.061], [4.642, 4.407, 16.226], [10.062, 8.72, 16.232], [9.063, 2.97, 20.072], [0.942, 4.703, 18.186], [9.945, 1.483, 15.66], [9.819, 4.907, 15.981], [1.628, 1.357, 14.177], [6.449, 0.374, 13.525], [8.272, 6.332, 13.833], [1.017, 4.387, 14.088], [3.975, 0.347, 14.592], [1.688, 3.05, 16.33], [5.153, 4.084, 12.768], [1.371, 10.146, 16.28], [8.71, 8.26, 17.996], [0.917, 4.705, 15.839], [8.337, 3.887, 14.713], [1.009, 1.309, 15.847], [4.865, 0.85, 16.116]]}, "structure_after_r2SCAN": {"cell_angstrom": [10.5, 10.5, 30.0], "elements": "Si Si O O Si O Si O Si Si O O O O O O Si O O Si O O Si O O O O O Si O O O O Si O O Si Si O O Si O Si Si O O Si Si O O O O O O Si O O O O O O O Si O O Si O Si Si O O Si O O O O O O Hf O Hf O O O Hf O O O O O O O Hf O O Hf O O O Hf O Hf Hf Hf Hf O Hf O Hf Hf O Hf O O O O O Hf O O Hf Hf O O Hf Hf O O O O O O O O O Hf Hf O O O Hf O Hf Hf V Ag Ag O O O O O O O O O O Ag O O V Ag V V", "tags": "01010000111000011101111001001111111001100001110001010110001110011110111022211112211121111122122211112122122121122121211221212111121112221121111211111111111111111111", "positions_angstrom": [[4.026, 0.804, 6.401], [8.823, 4.516, 10.635], [7.85, 9.579, 5.555], [8.065, 5.871, 10.176], [6.425, 9.243, 6.313], [7.815, 1.216, 8.769], [9.622, 6.257, 6.23], [5.628, 2.714, 9.048], [5.128, 7.387, 11.511], [2.531, 2.634, 11.053], [1.58, 5.548, 12.079], [0.784, 2.546, 5.71], [5.471, 4.987, 5.761], [0.204, 5.222, 5.53], [9.85, 6.064, 7.849], [6.028, 7.488, 10.144], [6.916, 2.103, 9.788], [1.835, 9.874, 9.737], [6.724, 6.075, 7.822], [6.654, 6.172, 9.444], [10.129, 4.346, 9.721], [3.585, 3.783, 10.561], [0.555, 4.347, 12.448], [9.876, 7.841, 5.883], [8.093, 5.905, 5.721], [5.282, 8.866, 12.147], [2.8, 4.302, 5.649], [1.184, 4.244, 7.723], [6.433, 9.335, 13.2], [6.218, 1.316, 11.021], [1.607, 6.135, 9.49], [2.283, 1.873, 9.666], [6.636, 2.979, 13.072], [4.665, 3.964, 9.341], [5.605, 5.076, 9.988], [3.598, 0.368, 7.934], [8.024, 10.09, 8.678], [2.036, 6.628, 10.986], [5.664, 6.35, 12.704], [4.524, 2.376, 6.245], [1.084, 0.961, 6.013], [5.212, 10.276, 5.929], [9.383, 9.387, 6.125], [8.788, 10.09, 11.658], [9.469, 4.604, 12.126], [3.196, 1.905, 12.352], [1.238, 4.073, 6.111], [2.177, 0.593, 8.723], [4.113, 4.438, 7.902], [2.861, 0.993, 17.412], [6.049, 7.687, 5.914], [3.612, 6.968, 11.115], [2.629, 0.649, 5.532], [8.267, 9.617, 10.185], [6.875, 1.521, 12.511], [6.734, 9.429, 7.915], [9.28, 9.691, 7.73], [1.032, 0.646, 7.601], [7.853, 3.275, 10.374], [1.092, 3.115, 11.554], [1.163, 7.918, 11.308], [10.432, 10.447, 5.432], [4.257, 4.004, 6.344], [8.426, 1.092, 12.166], [6.244, 8.368, 14.49], [1.331, 9.502, 11.238], [10.382, 10.077, 11.608], [0.467, 5.274, 8.743], [2.545, 0.746, 13.361], [7.96, 9.096, 12.651], [2.389, 9.979, 12.357], [6.55, 6.152, 6.228], [4.281, 9.375, 23.377], [6.746, 7.956, 22.034], [1.731, 9.498, 23.49], [5.488, 10.066, 16.204], [7.831, 4.316, 17.838], [9.486, 0.768, 21.449], [1.45, 2.622, 18.115], [9.254, 9.526, 23.533], [8.582, 0.952, 23.18], [2.569, 7.86, 17.689], [9.474, 7.812, 21.445], [2.799, 2.573, 19.661], [8.35, 4.289, 23.047], [5.389, 7.821, 17.895], [5.114, 2.299, 15.807], [8.125, 6.148, 19.523], [5.498, 6.076, 19.835], [-0.975, 4.394, 21.411], [1.842, 6.156, 23.418], [6.771, 4.104, 21.863], [3.991, 0.955, 19.486], [-0.654, 2.615, 23.327], [7.215, 5.981, 23.508], [5.502, 9.56, 21.807], [2.87, 9.725, 19.374], [0.154, 2.588, 19.743], [4.193, 4.555, 21.449], [1.473, 6.123, 18.058], [4.31, 0.899, 21.571], [3.949, 7.893, 19.247], [2.986, 7.838, 22.928], [0.676, 2.611, 21.801], [6.604, 9.6, 18.008], [1.498, 7.865, 21.514], [0.387, 9.561, 21.884], [5.372, 4.382, 17.885], [3.038, 0.652, 23.181], [9.221, 0.83, 19.273], [0.08, 7.834, 17.75], [8.408, 7.631, 23.085], [-0.845, 6.041, 23.389], [4.19, 7.93, 21.299], [1.576, 4.403, 21.574], [7.781, 0.89, 17.799], [4.563, 1.342, 24.189], [4.043, 4.343, 19.414], [6.167, 5.909, 15.775], [7.433, 2.561, 23.889], [5.712, 5.93, 21.991], [9.238, 4.359, 19.316], [6.821, 0.471, 22.459], [0.16, 6.102, 19.684], [3.105, 4.539, 23.082], [6.634, 6.106, 18.086], [8.096, 9.587, 19.526], [0.147, 9.566, 19.703], [2.922, 6.128, 19.487], [2.262, 2.616, 23.252], [1.219, 5.821, 15.982], [5.3, 1.024, 18.005], [2.669, 4.298, 17.764], [4.334, 6.368, 23.365], [1.516, 0.747, 21.66], [0.469, 6.065, 21.82], [6.642, 2.647, 18.302], [5.417, 9.684, 19.75], [4.794, 3.894, 23.869], [0.194, 0.877, 17.805], [1.362, 9.52, 17.946], [5.364, 2.676, 19.843], [9.215, 7.872, 19.244], [5.623, 2.409, 22.949], [6.6, 6.666, 14.32], [4.204, 4.408, 15.832], [9.58, 7.664, 15.62], [8.147, 2.575, 19.663], [0.152, 4.311, 17.807], [9.274, 0.969, 15.235], [9.272, 4.718, 15.628], [1.069, 1.142, 13.886], [6.238, 0.396, 13.494], [8.204, 6.637, 14.124], [0.77, 4.078, 13.991], [3.476, 0.487, 14.639], [0.929, 2.632, 16.074], [4.777, 4.161, 12.918], [0.824, 9.792, 15.926], [7.852, 7.905, 17.625], [0.354, 4.375, 15.7], [7.811, 3.651, 14.648], [0.336, 0.911, 15.52], [4.39, 0.851, 16.177]]}, "run_times": ["melt and quench of 2 cells with the learned potential PET-MAD, 64 runs (164 atoms): 2,254 to 5,257 s each on 4 vCPUs (AMD EPYC, Intel Xeon).", "r²SCAN relaxation, 126 runs (164 atoms): 85 to 1,202 s each on 16 vCPUs (AMD EPYC, Intel Xeon).", "HSE06 single point, 4 runs (164 atoms): 884 to 1,703 s each on 16 vCPUs (Intel Xeon)."]}